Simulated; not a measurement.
{"formula": "V3Ni4Pt", "space_group": "I4/mmm", "property": "Bader charges", "method": {"name": "r²SCAN, with Bader's analysis of the density", "program": "our DFT code", "known_error": "In our tests on over 100 crystals, our DFT code's and VASP's mean charges of an element differed by 0.01 e in the median, and by about 0.3 e at most, in perchlorates, where our DFT code's match a calculation with all the electrons."}, "notes": ["Sites are numbered by element in the order of the structure's list, and are given only where an element's atoms differ by 0.05 e or more.", "A Bader charge is not an oxidation state: in a salt it's usually smaller, and in an alloy it also counts how the atoms share the space.", "Our own script averages the atoms' charges, and gives any maximum of the density on a bond between two like atoms of a non-metal or metalloid to those atoms.", "Electrons between the atoms, as in an electride, count as an atom's unless the density has a maximum there.", "The values leave out spin–orbit coupling.", "The remaining notes are on the crystal's structure and ground state.", "r²SCAN can give a metal moments that are too large, or that the real one lacks, and can choose the wrong order."], "structure": {"cell": {"a": 3.588, "c": 14.881}, "sites": [["V", "2a", 0, 0, 0], ["V", "4e", 0, 0, 0.2535], ["Ni", "8g", 0, 0.5, 0.1273], ["Pt", "2b", 0, 0, 0.5]], "relaxed_in": "r²SCAN", "starting_structure": "a calculated one from the Alexandria database"}, "values": {"mean_charges_e": {"V": 0.98, "Ni": -0.46, "Pt": -1.09}, "charges_of_unlike_sites_e": {"V1": 1.27, "V2": 0.83}, "mean_basin_volumes_Å3": {"V": 9.8, "Ni": 12.2, "Pt": 17.6}}, "ground_state": {"method": "r²SCAN", "program": "our DFT code", "energy_above_hull_meV_per_atom": 101, "magnetic_order": "antiferromagnetic"}, "run_times": {"this_property": ["Our DFT code, r²SCAN single point with Bader charges (16 atoms, 512 k-points, spin-polarised): 1.7 min on 16 vCPUs (Intel Xeon)."]}}